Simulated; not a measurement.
{"formula": "BaFe12O19", "space_group": "P6_3/mmc", "property": "a calculation that gave no result", "of": "the electronic and static permittivities, Born charges and optical vibrations at Γ", "method": {"name": "the dielectric response, starting from the crystal as relaxed in B3LYP", "program": "our DFT code", "in_general": "Perturbation theory gives the electronic permittivity and, except in most magnets, the Born charges. Where it can't take the ground state's functional, another stands in. Harmonic vibrations give the ions' part. Against measurements, r²SCAN's electronic permittivity was typically 5% off (HSE06's 2%), at worst 31% high or 66% low, and the top frequency 3%. Across 120 crystals, r²SCAN's static permittivity was typically 4% off below 20, and 21% above. Our DFT code gives the electrons' response and force constants. A repeat uses VASP. Our own scripts take slopes where runs give only forces or Berry phases, impose symmetry and sum rules, find the modes, and apply Gonze and Lee's formulas."}, "notes": ["Its times may leave out other runs that it had begun."], "structure": {"cell": {"a": 5.933, "c": 23.423}, "sites": [["Ba", "2c", "1/3", "2/3", 0.25], ["Fe", "2a", 0, 0, 0], ["Fe", "2b", 0, 0, 0.25], ["Fe", "4f", "1/3", "2/3", 0.5266], ["Fe", "4f", "1/3", "2/3", 0.6899], ["Fe", "12k", 0.1689, 0.3378, 0.1081], ["O", "4e", 0, 0, 0.1496], ["O", "4f", "1/3", "2/3", 0.0549], ["O", "6h", 0.819, 0.638, 0.25], ["O", "12k", 0.1575, 0.315, 0.5516], ["O", "12k", 0.4979, -0.0042, 0.1491]], "relaxed_in": "B3LYP", "starting_structure": "a measured one from the Crystallography Open Database"}, "notes_on_the_results": {"notes": ["It was stopped before it finished."]}, "run_times": {"this_calculation": ["Our DFT code, B3LYP DFPT Γ-point phonons with their ground state (64 atoms, 9 k-points, spin-polarised): 2.2 h on 32 vCPUs (AMD EPYC).", "Our DFT code, B3LYP single point (64 atoms, 16 k-points, spin-polarised): 2.2 min on 16 vCPUs (AMD EPYC).", "Our DFT code, B3LYP DFPT permittivity and Born charges with their ground state, unfinished (64 atoms, 16 k-points, spin-polarised): 10 h on 32 vCPUs (Intel Xeon).", "Together these used 392 vCPU-hours."]}}